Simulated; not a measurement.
{"formula": "Tl3In2Br6", "space_group": "C2/m", "property": "plasma frequency and Fermi velocity", "method": {"name": "r²SCAN+rVV10", "program": "The DFT code and BoltzTraP2 26.3.1", "known_error": "In our tests on 28 metals, its plasma frequencies missed the measured ones by 13% in the median and were mostly too high, most of all in the magnets Fe and FeSn, at 1.7 and 2.6 times the measured."}, "notes": ["BoltzTraP2 interpolated the bands from 820 irreducible k-points. The sums over the Fermi surface are at 300 K, without spin–orbit coupling. The plasma frequency is Drude's, unscreened. All electrons are taken to have one mean free path λ, which isn't calculated. Correlations that make electrons heavier are left out."], "caution": "Some of these results are doubtful; see the notes after them.", "values": {"plasma_frequency_eV": 1.87, "rms_fermi_velocity_1e5_m_per_s": 6.7, "resistivity_times_mean_free_path_1e-16_ohm_m2": 94.7, "lowest_plasma_frequency_eV": 0.09, "highest_plasma_frequency_eV": 2.29, "resistivity_times_mean_free_path_along_best_axis_1e-16_ohm_m2": 62.4, "resistivity_times_mean_free_path_along_worst_axis_1e-16_ohm_m2": null}, "structure": {"cell": {"a": 21.092, "b": 5.853, "c": 5.793, "beta": 93.54}, "sites": [["Tl", "2a", 0, 0, 0], ["Tl", "4i", 0.2111, 0, 0.8416], ["In", "4i", 0.4276, 0, 0.4813], ["Br", "4i", 0.0881, 0, 0.5126], ["Br", "4i", 0.2932, 0, 0.4071], ["Br", "4i", 0.4082, 0, 0.9663]], "relaxed_in": "r²SCAN+rVV10", "starting_structure": "a calculated one from the Alexandria database"}, "ground_state": {"method": "r²SCAN+rVV10", "program": "dft", "energy_above_hull_meV_per_atom": 51, "magnetic_order": "none"}, "notes_on_the_results": {"notes": ["The plasma frequency is 2.29 eV along c, 2.28 along b and 0.09 normal to the bc plane, with a root mean square of 1.87. On their own k-mesh, these sums have 0.097 states per eV and atom at the Fermi level.", "The resistivity times λ is 62.4 × 10⁻¹⁶ Ω m² along b, 63.9 along c and 44000 normal to the bc plane, with a harmonic mean of 94.7. A product of over 999 isn't given as a value, since it is only rough, and the k-mesh's noise can make it far too low.", "A plasma frequency under 0.2 eV may be mostly the k-mesh's noise.", "The remaining notes are on the crystal's structure and ground state.", "The crystal's relaxation began in space group P-1 with 11 atoms in the primitive cell, and ended within 0.03 Å of the higher symmetry of space group C2/m."]}, "run_times": {"this_property": ["r²SCAN+rVV10 single point with band energies, 5 runs (11 atoms, 140 k-points): from 19 s (bands at 320 k-points) to 33 s (bands at 820 k-points) on 16 vCPUs (Intel Xeon), summing to 2.0 min.", "BoltzTraP2, band interpolation and Boltzmann transport, 3 runs (11 atoms, 1 band): from 2 s (109 irreducible k-points) to 3 s (820 irreducible k-points) on 4 vCPUs (Intel Xeon), summing to 7 s.", "Together these used 33 vCPU-minutes."]}}